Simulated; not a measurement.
{"formula": "La5Pb3I", "space_group": "P6_3/mcm", "property": "plasma frequency and Fermi velocity", "method": {"name": "r²SCAN", "program": "The DFT code and BoltzTraP2 26.3.1", "known_error": "In our tests on 28 metals, its plasma frequencies missed the measured ones by 13% in the median and were mostly too high, most of all in the magnets Fe and FeSn, at 1.7 and 2.6 times the measured."}, "notes": ["BoltzTraP2 interpolated the bands from 520 irreducible k-points. The sums over the Fermi surface are at 300 K, without spin–orbit coupling. The plasma frequency is Drude's, unscreened. All electrons are taken to have one mean free path λ, which isn't calculated. Correlations that make electrons heavier are left out.", "These are the figures of the magnetic order that is given, and can change much with that order.", "The remaining notes are on the crystal's structure and ground state.", "r²SCAN can give a metal moments that are too large, or that the real one lacks, and can choose the wrong order."], "caution": "The crystal's structure or ground state is in some doubt; see the notes after the results.", "values": {"plasma_frequency_eV": 1.43, "rms_fermi_velocity_1e5_m_per_s": 2.4, "resistivity_times_mean_free_path_1e-16_ohm_m2": 61.7, "lowest_plasma_frequency_eV": 1.17, "highest_plasma_frequency_eV": 1.85, "resistivity_times_mean_free_path_along_best_axis_1e-16_ohm_m2": 37.4, "resistivity_times_mean_free_path_along_worst_axis_1e-16_ohm_m2": 91.2, "spin_polarisation_of_current_percent": 89}, "structure": {"cell": {"a": 9.863, "c": 7.207}, "sites": [["La", "4d", "1/3", "2/3", 0], ["La", "6g", 0.2769, 0, 0.25], ["Pb", "6g", 0.6157, 0, 0.25], ["I", "2b", 0, 0, 0]], "relaxed_in": "r²SCAN", "starting_structure": "a measured one from the Crystallography Open Database"}, "ground_state": {"method": "r²SCAN", "program": "dft", "energy_above_hull_meV_per_atom": 0, "magnetic_order": "ferromagnetic"}, "notes_on_the_results": {"notes": ["The plasma frequency is 1.17 eV in the ab plane and 1.85 along c, with a root mean square of 1.43.", "The resistivity times λ is 91.2 × 10⁻¹⁶ Ω m² in the ab plane and 37.4 along c, with a harmonic mean of 61.7.", "The mean plasma frequency is 1.39 eV for the majority spin and 0.33 eV for the minority spin, which add in squares. In these sums the two spins have 0.45 and 0.01 states per eV and atom, with root-mean-square velocities of 2.37 and 3.12 × 10⁵ m/s. With one relaxation time, the current's spin polarisation is 89%, in favour of the majority spin.", "The remaining notes are on the crystal's structure and ground state.", "Its volume ends 6% larger than in the measured structure from which it began, which is beyond the usual error."]}, "run_times": {"this_property": ["r²SCAN single point with band energies, 9 runs (18 atoms, 175 k-points, spin-polarised): from 36 s (bands at 40 k-points) to 4.4 min (bands at 520 k-points) on 16 vCPUs (AMD EPYC), summing to 21 min.", "BoltzTraP2, band interpolation and Boltzmann transport, 5 runs (18 atoms): from 3 s (18 bands, 20 irreducible k-points) to 8 s (20 bands, 520 irreducible k-points) on 4 vCPUs, summing to 22 s.", "Together these used 5.5 vCPU-hours."]}}